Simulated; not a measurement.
{"formula": "MnCo3", "space_group": "Pmmn", "property": "Bader charges", "method": {"name": "r²SCAN, with Bader's analysis of the density", "program": "our DFT code", "known_error": "In our tests on over 100 crystals, our DFT code's and VASP's mean charges of an element differed by 0.01 e in the median, and by about 0.3 e at most, in perchlorates, where our DFT code's match a calculation with all the electrons."}, "notes": ["Sites are numbered by element in the order of the structure's list, and are given only where an element's atoms differ by 0.05 e or more.", "A Bader charge is not an oxidation state: in a salt it's usually smaller, and in an alloy it also counts how the atoms share the space.", "Our own script averages the atoms' charges, and gives any maximum of the density on a bond between two like atoms of a non-metal or metalloid to those atoms.", "Electrons between the atoms, as in an electride, count as an atom's unless the density has a maximum there.", "The remaining notes are on the crystal's structure and ground state.", "r²SCAN puts the magnetic metals Cr, Fe and Co too low in energy beside many of their compounds, so one that has been made can seem unstable, most of all where that element is among its competing phases.", "r²SCAN can give a metal moments that are too large, or that the real one lacks, and can choose the wrong order."], "caution": "The crystal's structure or ground state is in some doubt; see the notes after the results.", "structure": {"origin_choice": 2, "cell": {"a": 4.146, "b": 4.825, "c": 4.653}, "sites": [["Mn", "2a", 0.25, 0.25, 0.1247], ["Co", "2b", 0.25, 0.75, 0.1571], ["Co", "4e", 0.25, -0.011, 0.6332]], "relaxed_in": "r²SCAN", "starting_structure": "a calculated one from the Alexandria database"}, "values": {"mean_charges_e": {"Mn": 0.48, "Co": -0.16}, "charges_of_unlike_sites_e": {"Co1": -0.23, "Co2": -0.13}, "mean_basin_volumes_Å3": {"Mn": 10.8, "Co": 11.9}}, "ground_state": {"method": "r²SCAN", "program": "our DFT code", "energy_above_hull_meV_per_atom": 181, "magnetic_order": "ferromagnetic"}, "notes_on_the_results": {"notes": ["The remaining notes are on the crystal's structure and ground state.", "Another structure of this formula, one from the Materials Project in space group Pm-3m, lies 39 meV per atom below the crystal."]}, "run_times": {"this_property": ["Our DFT code, r²SCAN single point with Bader charges (8 atoms, 972 k-points, spin-polarised): 36 s on 16 vCPUs (AMD EPYC)."]}}